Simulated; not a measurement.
{"formula": "CaUNbO6", "space_group": "P-31c", "property": "refractive index and optical absorption", "method": {"name": "r²SCAN+U by independent particles, moved to HSE06's gap, without excitons, local fields, phonons or spin–orbit coupling", "program": "dft", "known_error": "We have no test on magnets, and in our tests on 54 other crystals with direct gaps over 1.2 eV, it missed the refractive index measured below the gap by 3% on average."}, "notes": ["In a magnet one shift for all transitions is crude, and those within an ion's own shell, which colour many such crystals, are missing. With uranium, spin–orbit coupling could lower the edge by anything from almost nothing to about 1.2 eV, and no value from this spectrum is corrected for that. If p, d or f levels of uranium form a band edge, spin–orbit coupling mixes them, which can brighten a weak or forbidden transition, though not one that parity forbids, and can shrink the spread between polarisations. r²SCAN+U misplaces the f levels of uranium, so the transitions from or to them are unreliable.", "Spin–orbit coupling, which is left out, splits a partly filled f shell, and may change the gap and this spectrum markedly.", "The onsets share the error of HSE06's gap. We have no test on such magnets, and in our tests on four magnetic dioxides of actinides HSE06 missed the measured gap by 0.3 eV on average.", "Coordinates of k are in the reciprocal axes of the conventional cell.", "The remaining notes are on the crystal's structure and ground state.", "The ground state's moments on uranium are the spins alone, without the orbital moments that spin–orbit coupling brings. The real moments on uranium, and their order, may be quite different, or they may vanish.", "In our tests on UO₂, CeO₂ and CeF₃, the gap in r²SCAN+U was about 1 to 3 eV too narrow (against the measured gaps in Chen and Kaltsoyannis, J. Phys. Chem. C 126, 11426, 2022; Lukens et al., Chemical Science, 2023; and Itoh et al., Journal of Luminescence, 2009).", "With spin–orbit coupling a gap in r²SCAN+U is usually too narrow, so it needn't be nearer the real one than the gap without.", "r²SCAN+U can choose the wrong magnetic order, or give one to a crystal that really has none."], "caution": "Some of these results are doubtful; see the notes after them.", "values": {"refractive_index_at_long_wavelengths": 2.05, "electronic_permittivity": 4.22, "refractive_index_at_589_nm": 2.11, "refractive_index_at_589_nm_by_polarisation": {"across c": 2.19, "along c": 1.93}, "birefringence_at_long_wavelengths": 0.231, "birefringence_at_589_nm": 0.256, "abbe_number": 28, "onset_of_direct_absorption_at_1_per_μm_eV": 4.88, "onset_above_band_gap_eV": 1.52, "onset_of_direct_absorption_at_10_per_μm_eV": 5.08, "direct_absorption_at_589_nm_per_μm": 0, "efficiency_of_an_ideal_solar_cell_0.5_μm_thick_by_direct_absorption_percent": 0.3}, "structure": {"cell": {"a": 5.57, "c": 9.591}, "sites": [["Ca", "2b", 0, 0, 0], ["U", "2c", "1/3", "2/3", 0.25], ["Nb", "2d", "2/3", "1/3", 0.25], ["O", "12i", 0.0206, 0.3729, 0.6394]], "relaxed_in": "r²SCAN+U (U = 1 eV on uranium)", "starting_structure": "a calculated one from the Alexandria database"}, "ground_state": {"method": "r²SCAN+U", "program": "dft", "energy_above_hull_meV_per_atom": 63, "magnetic_order": "ferromagnetic", "kind_of_order_is_decided_in_this_method": false}, "notes_on_the_results": {"notes": ["Every transition is moved up by 1.22 eV, which makes the least direct gap 3.36 eV, as in HSE06. That is also its band gap.", "The transition across r²SCAN+U's least direct gap, at a point near k = (0.33, 0, 0), is forbidden or nearly so: its Kane energy 2|p|²/m is under 0.01 eV. The first transition at that point whose mean Kane energy is 1 eV or more lies 2.39 eV higher.", "Direct absorption that is under 1 per μm, but can still matter in a thick piece, begins at the least direct gap of 3.36 eV.", "Some polarisation reaches 1 per μm at 4.43 eV, but from 4.49 to 4.86 eV none does, and only at 4.92 eV do they all. By axis, it is first reached at 4.87 eV across c and 4.43 eV along c. In between, the strongest absorption falls back to 0.07 per μm, at 4.80 eV.", "Up to 10 eV, the mean ε₂, smoothed by 0.1 eV, has peaks of 5.3 at 5.5 eV, 5.6 at 6.0 eV and 5.5 at 6.8 eV.", "A weaker band lies below the main absorption, and the onset at 1 per μm may be either's.", "The remaining notes are on the crystal's structure and ground state.", "The magnetic order is undecided, since the lowest states are too close to rank with confidence."]}, "run_times": {"this_property": ["HSE06 single point with band energies, 2 runs (18 atoms, 48 k-points, bands at 3 k-points, spin-polarised): 2.5 to 3.3 min each on 16 vCPUs (Intel Xeon).", "PBEsol+U single point, 2 runs (18 atoms, 12 k-points, spin-polarised): 14 to 15 s each on 4 vCPUs (Intel Xeon).", "PBEsol+U search for the lowest filling of the orbitals (18 atoms, 12 k-points, spin-polarised, light settings): 42 s on 4 vCPUs (Intel Xeon).", "r²SCAN+U single point with independent-particle optics, 2 runs (18 atoms, 196 k-points, spin-polarised): 35 s (1 k-point for the optics, 71 empty bands) and 11 min (99 empty bands, k·p interpolation between the k-points) on 16 vCPUs (Intel Xeon).", "Together these used 4.7 vCPU-hours."]}}